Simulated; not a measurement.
{"formula": "Ca2Au4Ga3Al", "space_group": "P-4m2", "property": "plasma frequency and Fermi velocity", "method": {"name": "r²SCAN", "program": "The DFT code and BoltzTraP2 26.3.1", "known_error": "In our tests on 28 metals, its plasma frequencies missed the measured ones by 13% in the median and were mostly too high, most of all in the magnets Fe and FeSn, at 1.7 and 2.6 times the measured."}, "notes": ["BoltzTraP2 interpolated the bands from 654 irreducible k-points. The sums over the Fermi surface are at 300 K, without spin–orbit coupling. The plasma frequency is Drude's, unscreened. All electrons are taken to have one mean free path λ, which isn't calculated. Correlations that make electrons heavier are left out."], "structure": {"cell": {"a": 4.349, "c": 10.681}, "sites": [["Ca", "2g", 0, 0.5, 0.2473], ["Au", "1a", 0, 0, 0], ["Au", "1b", 0.5, 0.5, 0], ["Au", "2g", 0, 0.5, 0.6325], ["Ga", "1c", 0.5, 0.5, 0.5], ["Ga", "2g", 0, 0.5, 0.8681], ["Al", "1d", 0, 0, 0.5]], "relaxed_in": "r²SCAN", "starting_structure": "a calculated one from the Alexandria database"}, "values": {"plasma_frequency_eV": 5.34, "rms_fermi_velocity_1e5_m_per_s": 7.7, "resistivity_times_mean_free_path_1e-16_ohm_m2": 13.7, "lowest_plasma_frequency_eV": 3.2, "highest_plasma_frequency_eV": 6.13, "resistivity_times_mean_free_path_along_best_axis_1e-16_ohm_m2": 10.3, "resistivity_times_mean_free_path_along_worst_axis_1e-16_ohm_m2": 39.9}, "ground_state": {"method": "r²SCAN", "program": "dft", "energy_above_hull_meV_per_atom": 2, "magnetic_order": "none"}, "notes_on_the_results": {"notes": ["The plasma frequency is 6.13 eV in the ab plane and 3.20 along c, with a root mean square of 5.34. On their own k-mesh, these sums have 0.37 states per eV and atom at the Fermi level.", "The resistivity times λ is 10.3 × 10⁻¹⁶ Ω m² in the ab plane and 39.9 along c, with a harmonic mean of 13.7."]}, "run_times": {"this_property": ["r²SCAN single point with band energies (10 atoms, 256 k-points, bands at 50 k-points): 25 s on 4 vCPUs (AMD EPYC).", "r²SCAN single point with band energies, 6 runs (10 atoms, 256 k-points): from 16 s (bands at 105 k-points) to 39 s (bands at 320 k-points) on 16 vCPUs (AMD EPYC), summing to 2.9 min.", "BoltzTraP2, band interpolation and Boltzmann transport, 4 runs (10 atoms): from 7 s (7 bands, 50 irreducible k-points) to 11 s (8 bands, 654 irreducible k-points) on 4 vCPUs (AMD EPYC), summing to 33 s.", "Together these used 49 vCPU-minutes."]}}